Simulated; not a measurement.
{"material": "amorphous In₆₈Zn₂₀Sn₁₂ oxide", "family": "amorphous oxide semiconductors", "design": {"base": "In", "second": "Zn", "second_percent": 20, "third": "Sn", "third_percent": 12, "fourth": null, "fourth_percent": 0}, "nominal_atomic_percent": {"In": 27.64, "O": 59.35, "Sn": 4.88, "Zn": 8.13}, "method": "One cell of this glass, which learned potentials quenched from the melt and DFT then relaxed. One cell's values scatter about the glass's. Springs kept the hot anions from pairing. So fast a quench leaves more disorder than a real glass has, and the composition may really crystallise or unmix. VASP then calculated the cells in r²SCAN+rVV10 at one k-point, without spin. A cell counts as relaxed if no force is over 0.15 eV/Å. A learned potential proposes how the ions follow a strain or a field, and directions in which it slides are pinned. That can leave one cell's modulus a fifth too high. The moduli are Voigt's averages, an upper bound. Neighbours are counted within 1.32 times the cation's usual distance to its three nearest anions, and their means are over the cations. The mean bond length averages each kind of bond's median. The formation energy is from the elements' crystals and molecules, whose runs had their own cutoff and k-meshes, with no correction. The electrons' responses are plain r²SCAN's. ε∞ is from our DFT code, by perturbation theory on a 3×3×3 mesh, with the cells as VASP had relaxed them. The ions' part of κ is VASP's, with Born charges from a finite field at one k-point. The spectrum is VASP's, of independent electrons on a 3×3×3 mesh, with the empty bands raised by HSE06's shift. Tauc's line is fitted where α is 30,000 to 200,000 per cm, and no gap is given where it ends well below the cells' lowest transitions. The index is at 633 nm, from our DFT code's ε∞, with that spectrum's dispersion.", "check_against_measurements": {"summary": "Against measurements on dense films and bulk glasses of oxides and oxynitrides, this method's mean error, and its root-mean-square error in a change, were: density 1% low and 5% (45 cases); Young's modulus 18% low and 21% (29 cases); index 1% high and 3% (34 cases); dielectric constant κ 3% low and 37% (76 cases); Tauc gap 13% low and 23% (31 cases, and 1 with no value). Over amorphous materials of all sorts, they were 1% high and 2% for 50 bond lengths, and 1% high and 13% for 53 coordination numbers. No formation energy or thermal conductivity was compared. Those cases had ε∞ from VASP's finite field at one k-point, so the index and κ with our DFT code's ε∞ haven't been compared with measurements.", "properties": {"density": {"bar": "met", "least_change_taken_as_resolved": "12%"}, "Young's modulus": {"bar": "missed, with an error in a change of 21% (23% among films), against a bar of 11% and 64% for predicting no change", "least_change_taken_as_resolved": "26%"}, "refractive index": {"bar": "missed, with an error in a change of 4.1% among films, against a bar of 3.5% and 19% for predicting no change", "least_change_taken_as_resolved": "7%"}, "dielectric constant κ": {"bar": "missed, with an error in a change of 37% (45% among films), against a bar of 15% and 90% for predicting no change", "least_change_taken_as_resolved": "57%"}, "mean bond length": {"bar": "missed, with an error in a change of 2.7% among films, against a bar of 2% and 22% for predicting no change", "least_change_taken_as_resolved": "4%"}, "mean coordination number": {"bar": "missed, with an error in a change of 13% (15% among films), against a bar of 10% and 69% for predicting no change", "least_change_taken_as_resolved": "17%"}}}, "atoms_in_the_cell": {"In": 28, "O": 60, "Sn": 5, "Zn": 8}, "density_g_per_cm3": 6.539, "youngs_modulus_gpa": 99.712, "mean_coordination": 5.244, "mean_bond_length_angstrom": 2.11, "formation_energy_ev_per_atom": -1.714, "static_dielectric_constant": 15.832, "refractive_index": 2.189, "bulk_modulus_gpa": 91.895, "shear_modulus_gpa": 37.794, "electronic_dielectric_constant": 4.45, "hse06_gap_between_levels_at_gamma_ev": 2.159, "failures": [], "structure_from_the_learned_potential": {"cubic_cell_side_angstrom": 11.061, "positions_angstrom": {"In": [[4.57, 1.565, 7.043], [1.134, 5.733, 6.465], [8.12, 9.013, 3.738], [3.378, 0.949, 10.082], [3.85, 3.431, 4.64], [5.181, 8.666, 3.048], [1.655, 0.872, 5.555], [7.435, 6.349, 8.59], [2.175, 9.228, 10.694], [9.256, 0.98, 2.702], [9.142, 0.473, 6.263], [10.773, 8.396, 5.422], [7.781, 7.876, 0.468], [5.312, 3.613, 9.383], [6.994, 2.921, 1.082], [10.518, 3.334, 0.282], [8.664, 8.93, 7.831], [5.938, 10.871, 0.873], [5.072, 0.461, 4.086], [0.014, 8.609, 1.88], [10.461, 3.086, 5.514], [1.499, 0.96, 2.085], [2.913, 6.514, 3.845], [1.624, 5.88, 0.854], [2.862, 9.038, 6.234], [5.308, 9.459, 9.043], [9.453, 5.484, 2.587], [10.6, 6.608, 9.581]], "O": [[4.8, 5.28, 4.66], [9.413, 7.332, 4.187], [10.483, 5.043, 4.808], [2.822, 2.488, 6.252], [6.627, 8.589, 7.626], [0.972, 7.008, 8.158], [5.933, 8.052, 10.536], [8.714, 3.964, 6.558], [8.724, 7.82, 9.608], [0.584, 4.866, 10.381], [5.591, 3.536, 7.307], [9.001, 1.758, 4.627], [9.572, 7.128, 6.911], [3.478, 1.938, 3.166], [6.368, 9.906, 4.618], [4.954, 0.404, 8.612], [2.326, 2.101, 0.561], [3.597, 8.575, 8.104], [1.626, 10.95, 9.488], [5.603, 3.738, 2.457], [3.184, 5.398, 7.42], [10.662, 1.498, 1.316], [7.863, 4.947, 3.895], [4.156, 8.066, 4.877], [1.567, 7.436, 5.371], [10.989, 1.375, 6.763], [2.147, 4.751, 4.804], [1.456, 7.188, 2.489], [6.662, 7.384, 3.98], [5.618, 5.718, 9.245], [9.009, 9.567, 5.789], [5.074, 1.787, 0.432], [9.484, 7.241, 1.444], [9.412, 10.774, 8.413], [9.03, 5.22, 9.281], [9.847, 9.999, 3.015], [3.501, 2.646, 8.901], [4.09, 10.11, 10.763], [5.57, 2.13, 5.168], [7.554, 1.328, 7.312], [6.868, 6.174, 6.542], [3.104, 7.001, 10.675], [8.79, 3.804, 1.374], [7.144, 10.653, 10.197], [7.315, 1.066, 2.005], [7.01, 9.209, 1.868], [2.772, 4.602, 2.232], [3.634, 11.02, 5.676], [1.017, 9.983, 5.829], [0.429, 3.97, 7.336], [0.141, 4.606, 1.95], [0.794, 1.983, 3.941], [4.505, 6.81, 2.232], [6.766, 6.02, 1.147], [4.511, 10.49, 2.411], [0.565, 7.921, 10.946], [1.505, 10.054, 1.535], [9.866, 2.149, 9.488], [7.148, 2.772, 10.01], [4.388, 4.444, 0.033]], "Sn": [[4.986, 6.386, 0.1], [3.863, 3.097, 1.458], [8.014, 1.108, 9.248], [6.104, 5.617, 3.104], [8.675, 5.843, 5.561]], "Zn": [[7.115, 2.928, 6.194], [5.016, 5.338, 6.712], [2.854, 6.852, 8.693], [1.193, 3.92, 3.347], [6.009, 8.128, 5.812], [0.08, 0.683, 8.774], [9.773, 3.783, 8.316], [2.277, 3.626, 7.864]]}}, "structure_relaxed_by_dft": {"cubic_cell_side_angstrom": 11.035, "positions_angstrom": {"In": [[4.572, 1.563, 7.025], [1.157, 5.73, 6.451], [8.104, 9.001, 3.732], [3.372, 0.941, 10.069], [3.822, 3.424, 4.63], [5.168, 8.65, 3.056], [1.659, 0.879, 5.543], [7.389, 6.365, 8.585], [2.169, 9.181, 10.631], [9.225, 1.007, 2.703], [9.119, 0.474, 6.255], [10.754, 8.377, 5.408], [7.783, 7.863, 0.472], [5.302, 3.6, 9.361], [6.967, 2.923, 1.1], [10.51, 3.312, 0.266], [8.673, 8.91, 7.818], [5.916, 10.847, 0.882], [5.085, 0.476, 4.065], [0.011, 8.589, 1.865], [10.442, 3.086, 5.502], [1.49, 0.945, 2.079], [2.905, 6.495, 3.824], [1.611, 5.877, 0.822], [2.857, 9.023, 6.221], [5.312, 9.441, 9.029], [9.44, 5.452, 2.599], [10.576, 6.581, 9.511]], "O": [[4.774, 5.271, 4.654], [9.385, 7.318, 4.187], [10.441, 5.024, 4.745], [2.813, 2.486, 6.251], [6.636, 8.562, 7.625], [0.991, 7.038, 8.12], [5.952, 8.012, 10.492], [8.699, 3.963, 6.545], [8.732, 7.817, 9.596], [0.592, 4.838, 10.303], [5.59, 3.522, 7.292], [8.957, 1.769, 4.631], [9.571, 7.097, 6.91], [3.44, 1.931, 3.155], [6.365, 9.898, 4.619], [4.96, 0.408, 8.6], [2.294, 2.107, 0.552], [3.617, 8.548, 8.079], [1.642, 10.905, 9.428], [5.569, 3.724, 2.465], [3.165, 5.364, 7.41], [10.633, 1.477, 1.305], [7.828, 4.913, 3.899], [4.15, 8.04, 4.875], [1.57, 7.427, 5.338], [10.97, 1.377, 6.749], [2.12, 4.734, 4.786], [1.449, 7.176, 2.477], [6.653, 7.366, 3.974], [5.57, 5.706, 9.21], [8.997, 9.543, 5.779], [5.045, 1.783, 0.43], [9.461, 7.22, 1.468], [9.403, 10.754, 8.406], [8.97, 5.212, 9.28], [9.826, 9.99, 2.997], [3.486, 2.639, 8.894], [4.084, 10.069, 10.744], [5.557, 2.146, 5.14], [7.533, 1.334, 7.305], [6.848, 6.164, 6.532], [3.107, 7.0, 10.65], [8.793, 3.735, 1.418], [7.141, 10.622, 10.194], [7.266, 1.064, 2.038], [6.989, 9.187, 1.862], [2.767, 4.618, 2.226], [3.635, 10.997, 5.656], [1.008, 9.97, 5.82], [0.405, 3.982, 7.315], [0.15, 4.602, 1.898], [0.77, 1.987, 3.932], [4.502, 6.803, 2.213], [6.765, 5.982, 1.146], [4.481, 10.469, 2.414], [0.557, 7.876, 10.906], [1.492, 10.026, 1.487], [9.851, 2.144, 9.475], [7.133, 2.758, 10.005], [4.381, 4.433, 0.038]], "Sn": [[4.981, 6.371, 0.109], [3.834, 3.095, 1.454], [8.003, 1.102, 9.24], [6.088, 5.6, 3.104], [8.647, 5.831, 5.553]], "Zn": [[7.106, 2.928, 6.15], [4.997, 5.323, 6.704], [2.875, 6.822, 8.675], [1.175, 3.911, 3.316], [5.992, 8.102, 5.817], [0.098, 0.688, 8.735], [9.722, 3.778, 8.307], [2.234, 3.596, 7.882]]}}, "run_times": ["r²SCAN response to a field in our DFT code, 4 runs (101 to 103 atoms): 29 to 32 s each on one H100."]}